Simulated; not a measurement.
{"formula": "BaSrTeSe", "space_group": "R3m", "property": "spin–orbit splittings at the band edges", "method": {"name": "r²SCAN with spin–orbit coupling", "program": "dft", "known_error": "In our tests on 11 semiconductors with no atom heavier than tellurium, r²SCAN's split-off energies were typically 5% under the measured ones (in Carrier and Wei, arXiv:cond-mat/0403409), while its gaps are usually too narrow, and its spin splittings have had only one test against measurement (Sakano et al., arXiv:1205.3005)."}, "notes": ["The bands, and so the gap, were made self-consistent with spin–orbit coupling, with no atom moved.", "Coordinates of k are in the reciprocal axes of the conventional cell.", "The remaining notes are on the crystal's structure and ground state.", "The gap in r²SCAN+rVV10 is typically 20 to 30% too narrow, by our tests.", "With spin–orbit coupling a gap in r²SCAN+rVV10 is usually too narrow, so it needn't be nearer the real one than the gap without."], "values": {"r²SCAN_gap_without_the_coupling_eV": 2.05, "r²SCAN_gap_with_the_coupling_eV": 1.82, "valence_top_at": "Γ", "conduction_bottom_at": "zone-boundary point k = (0, 0.5, 1)", "valence_split_off_energy_eV": 0.68, "valence_spin_splitting_meV": 0, "valence_spin_splitting_coefficient_α_eV_Å": "under 0.05", "conduction_spin_splitting_meV": 0, "conduction_spin_splitting_coefficient_α_eV_Å": "under 0.05"}, "structure": {"cell": {"a": 4.682, "c": 23.055}, "sites": [["Ba", "3a", 0, 0, 0], ["Sr", "3a", 0, 0, 0.49], ["Te", "3a", 0, 0, 0.2403], ["Se", "3a", 0, 0, 0.7489]], "relaxed_in": "r²SCAN+rVV10", "starting_structure": "a calculated one from the Alexandria database"}, "ground_state": {"method": "r²SCAN+rVV10", "program": "dft", "energy_above_hull_meV_per_atom": 40, "magnetic_order": "none"}, "notes_on_the_results": {"notes": ["Without the coupling, the valence edge at Γ has three levels within 162 meV. With it, the second pair of levels there lies 130 meV lower than the first, and the third 759 meV lower. That fits one threefold level which the crystal field has split, with a split-off energy of 681 meV, though the levels' orbitals weren't examined.", "Without the coupling, the conduction edge isn't a threefold level that lies clear of the other bands, so it gets no split-off energy.", "Spins at the valence edge: the band's two branches lie within 1 meV of each other. Near Γ they have no splitting that is linear in k, or one with a coefficient under 0.05 eV Å.", "Spins at the conduction edge: the band's two branches lie within 1 meV of each other. Near the zone-boundary point k = (0, 0.5, 1) they have no splitting that is linear in k, or one with a coefficient under 0.05 eV Å."]}, "run_times": {"this_property": ["r²SCAN single point, 2 runs (4 atoms): 2 s (64 k-points) and 4 s (256 k-points) on 4 vCPUs (AMD EPYC).", "r²SCAN single point with band energies, 2 runs (4 atoms, 64 k-points): 3 s (bands at 9 k-points) and 6 s (bands at 48 k-points) on 4 vCPUs (AMD EPYC).", "r²SCAN+SOC single point with band energies (4 atoms, 64 k-points, with a search for the band edges): 24 s on 16 vCPUs (AMD EPYC).", "Together these used 7.4 vCPU-minutes."]}}